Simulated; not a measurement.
{"formula": "C18H12ClCu2N4O2", "space_group": "Ama2", "property": "effective masses", "method": {"name": "r²SCAN+rVV10 without spin–orbit coupling or phonons, as the bare bands' conductivity masses, averaged over each edge's carriers at 300 K", "program": "The DFT code and BoltzTraP2 26.3.1"}, "notes": ["A carrier's mass is the harmonic mean over directions.", "The distance to the next band is the least at one k-point, among the states within 0.1 eV of the edge.", "A density-of-states mass is that of one band with both spins which would hold as many carriers.", "The moments are held in their order, which a real crystal may have lost at 300 K. Another order, even of nearly the same energy, can halve or double a heavy mass.", "Values are capped at 50 mₑ. A heavier mass is only rough, and the interpolation's noise can make it far too light.", "Coordinates of k are in the reciprocal axes of the conventional cell.", "The remaining notes are on the crystal's structure and ground state.", "r²SCAN binds monovalent Cu in oxides too weakly against divalent Cu and the metal, by about 0.1 eV for each Cu atom in our test against measurement. So it makes Cu₂O unstable against CuO and Cu, though the real one is stable. r²SCAN binds monovalent Cu in halides too weakly against divalent Cu and the metal, by 0.3 to 0.5 eV for each Cu atom in our tests against measurement. So it makes the real CuCl, CuBr and CuI unstable, and halides with less Cu too stable.", "Without a U, the gap in r²SCAN+rVV10 of a compound with moments on an open d shell can be several times too narrow.", "r²SCAN+rVV10 can choose the wrong magnetic order, or give one to a crystal that really has none."], "caution": "Some of these results are doubtful; see the notes after them.", "values": {"electron_mass_mₑ": "over 50", "electron_masses_by_direction_mₑ": {"along a": "over 50", "along c": "over 50", "along b": "over 50"}, "electron_density_of_states_mass_mₑ": 18, "effective_density_of_conduction_states_at_300_K_per_cm3": 1.9e+21, "conduction_bottom_at": "zone-boundary point k = (0, 0, 1)", "distance_to_the_next_conduction_band_of_its_spin_eV": 0.0, "distance_to_the_conduction_bottom_of_the_other_spin_eV": 0.4, "hole_mass_mₑ": 12, "hole_masses_by_direction_mₑ": {"along a": 6.7, "along c": 18, "along b": 24}, "hole_density_of_states_mass_mₑ": 5.0, "effective_density_of_valence_states_at_300_K_per_cm3": 2.8e+20, "valence_top_at": "Γ", "distance_to_the_next_valence_band_of_its_spin_eV": 0.0, "distance_to_the_valence_top_of_the_other_spin_eV": 0.08}, "structure": {"cell": {"a": 13.205, "b": 10.076, "c": 11.764}, "sites": [["Cu", "4a", 0, 0, -0.002], ["Cu", "4b", 0.25, 0.0781, 0.3025], ["C", "8c", 0.011, 0.3082, 0.9889], ["C", "8c", 0.0315, 0.225, 0.5934], ["C", "8c", 0.0523, 0.1474, 0.4031], ["C", "8c", 0.1354, 0.2161, 0.6083], ["C", "8c", 0.145, 0.4428, 0.2942], ["C", "8c", 0.1941, 0.0363, 0.0848], ["C", "8c", 0.1945, 0.1767, 0.5164], ["C", "8c", 0.1964, 0.4776, 0.3938], ["C", "8c", 0.1972, 0.4104, 0.1965], ["O", "8c", 0.1501, 0.062, 0.1791], ["N", "8c", 0.1423, 0.0078, 0.9914], ["N", "8c", 0.1524, 0.141, 0.4165], ["H", "8c", 0.0167, 0.2406, 0.1619], ["H", "8c", 0.0233, 0.1168, 0.3209], ["H", "8c", 0.0628, 0.4404, 0.2963], ["H", "8c", 0.0916, 0.3016, 0.9716], ["H", "8c", 0.1573, 0.3861, 0.1191], ["H", "8c", 0.17, 0.2433, 0.6888], ["Cl", "4b", 0.25, 0.3402, 0.8668]], "relaxed_in": "r²SCAN+rVV10", "starting_structure": "a measured one from the Crystallography Open Database"}, "ground_state": {"method": "r²SCAN+rVV10", "program": "dft", "energy_above_hull_meV_per_atom": 223, "magnetic_order": "ferromagnetic", "kind_of_order_is_decided_in_this_method": false}, "notes_on_the_results": {"notes": ["The conduction band comes within 0.02 eV of its bottom at Γ too.", "Electrons, whose edge lies at the zone-boundary point k = (0, 0, 1): 200 mₑ along a, 750 along c and 5500 along b, with a harmonic mean of 460. Their band comes within 0.02 eV of that edge at Γ, where the gap counts as direct. Their density-of-states mass, that of one band with both spins which would hold as many carriers as all their valleys do, is 18.2 mₑ. At the edge's own wavevector, the next band of its spin lies 0.02 eV higher. Among the states within 0.1 eV of the edge, that vertical distance falls to zero. The other spin's edge lies about 0.40 eV higher.", "HSE06 puts the conduction bottom at Γ, so the electrons' masses may differ from these.", "HSE06 puts the valence top at zone-boundary point k = (0, 0, 1), so the holes' masses may differ from these.", "The gap of these bands, 1.41 eV, is well under HSE06's, 2.73, but HSE06 can overstate the gaps of such compounds, so either may be the nearer.", "The remaining notes are on the crystal's structure and ground state.", "Its volume ends 6% smaller than in the measured structure from which it began. The calculation leaves out thermal and zero-point expansion.", "The magnetic order is undecided, since the lowest states are too close to rank with confidence."], "on_the_method": {"known_error": "We have no test on magnets or on bands as narrow as its electrons' and holes', whose masses depend strongly on the functional, and whose real carriers often hop as small polarons."}}, "run_times": {"this_property": ["r²SCAN+rVV10 single point with band energies, 6 runs (78 atoms, 75 k-points, spin-polarised): from 67 s (bands at 1 k-point) to 6.5 min (bands at 320 k-points) on 16 vCPUs (AMD EPYC), summing to 20 min.", "BoltzTraP2, band interpolation and Boltzmann transport (78 atoms, 15 bands, 157 irreducible k-points): 6 s on 4 vCPUs (Intel Xeon).", "Together these used 5.4 vCPU-hours."]}}